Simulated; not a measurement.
{"step": "CHC(O)O* + O* → CC(O)O* + OH*", "face": "Ru(10-15)", "about": "Part of a network of reactions for the thermal atomic layer deposition of Ru on itself. The slab was cut from the crystal at rev-vdW-DF2's lattice (a = 2.711, c = 4.276 Å), and is 7.2 Å thick, with its lowest 50% of atoms held. It has narrow (0001) terraces, between steps of both close-packed sorts. In rev-vdW-DF2's tests of this slab with Cl, CO and an adatom, a finer k-mesh than the energies' moved an energy of adsorption by up to 0.01 eV (0.6%), a wider cell (where the site was the same) by 0.01 eV (0.6%), and more held layers by 0.13 eV (7.0%), where the percentages are of those energies' mean size.", "method": "Plane-wave PAW DFT in our DFT code. rev-vdW-DF2 made the structures and vibrations, from starts that learned potentials proposed, and r²SCAN+rVV10, optB88-vdW and RPBE are single points on those structures. optB88-vdW is close kin to rev-vdW-DF2, so their agreement shows little, and RPBE has no dispersion, so it binds large fragments too weakly. A star marks what is adsorbed. Each fragment is alone in its cell on a clean face, where a film that grows is crowded and rough. Energies are electronic, with no zero-point energy unless they say so. The slab is Ru80, with its lowest 40 atoms held, in a cell of 1.35 nm² by 22.5 Å, with a dipole correction. Its k-mesh is 2×2 shifted for structures and 3×3 for energies, which are extrapolated from a Gaussian smearing of 0.2 eV. Each energy had a search for lower electronic states. rev-vdW-DF2's also tested for a magnet, and the other methods have spin only where it found one. Wavenumbers are with the slab held still, so by the reduced mass the stretch of a bond to one of its atoms is too low, by up to about half where that atom is much the lighter. Reactants and products are each at their lowest found, and apart, from runs that aren't among those timed here. Atoms count as bonded within 1.22 times the sum of their covalent radii plus 0.1 Å, and hollows of different stacking aren't told apart.", "search": "The learned potential PET-MAD began 18 scans and 40 guesses with the bonds half made, and refined the lowest, which it also tried at 24 other places. Another learned potential climbed from 32 copies of the lowest tops. DFT tried 4 of the lowest paths, and a lower one may exist. Moves between sites and conformers are taken to be faster than the step. One calculator jumped between all these structures, which is the likely cause of any warning on its trajectory's energy.", "known_errors": ["Against 15 barriers of small molecules on Ru, Rh, Ir and NiAl, derived from measurements (three are those of functionals that match molecular beams, one of them RPBE), the mean absolute error was 0.41 eV (46% of the mean size) in rev-vdW-DF2, 0.50 (55%) in r²SCAN+rVV10, 0.35 (39%) in optB88-vdW and 0.16 (18%) in RPBE. On average rev-vdW-DF2 put the 7 from the gas 0.56 eV (77%) too low, the 5 splittings on the surface 0.29 eV (31%) too low and the 3 recombinations 0.28 eV (22%) too high. In rev-vdW-DF2, 29 differences between them of over 0.2 eV (0.87 on average) were 58% off, and 86% had the right sign. So rev-vdW-DF2 missed our pass mark (0.2 eV and 25%, with differences under 50% off and 85% right in sign). RPBE met it. Trends between faces are barely tested. No measured case had a halogen, a precursor or a large ligand, or was on Mo or a silicide.", "A random 162 steps were searched again on PET-MAD alone, about three times as hard and from another seed. In rev-vdW-DF2 its top was over 0.1 eV lower (about 14% of a typical barrier) in 24, and that much higher in 11. Only 10 of the lower ones were converged saddles that lead to the products, and those were at most 0.5 eV lower.", "As a test of the program alone, VASP made r²SCAN+rVV10 single points on the same structures for 1099 steps of smaller fragments without spin. Its barriers differed from our DFT code's by a mean 0.004 eV (0.6% of their mean size), and by at most 0.03."], "outcome": "The top is a saddle that was converged on DFT's forces, with a negative curvature along its mode. DFT relaxations from its two sides gave the structures before and after it. Those could stop at 0.05 eV/Å, so either may be a shelf and no true minimum.", "top_above_the_reactants_eV": {"rev-vdW-DF2": 1.67, "r²SCAN+rVV10": 1.83, "optB88-vdW": 1.71, "RPBE": 1.65, "range": "0.18 eV, 10% of their mean size (0.16 eV without RPBE)"}, "reaction_energy_eV": {"rev-vdW-DF2": -0.23, "r²SCAN+rVV10": -0.21, "optB88-vdW": -0.21, "RPBE": -0.46, "range": "0.25 eV, 90% of their mean size (0.02 eV without RPBE)", "signs": "agree"}, "rates": {"about": "By transition-state theory, at kT/h over the highest in free energy of the top and the two sides, with no tunnelling, diffusion or count of equivalent paths. Where two fragments meet, a constant is per site, and is to be multiplied by both coverages. The adsorbate's atoms vibrate harmonically on a rigid slab, with imaginary modes and those under 50 cm⁻¹ raised to that, which understates the entropy of what is loosely bound.", "°C": [200, 300, 400], "forward": {"rev-vdW-DF2_zero_point_change_to_the_top_eV": -0.14, "rev-vdW-DF2_prefactor_over_the_top_at_300_°C_per_s": "1.4e+13", "log10_rate_constant_per_s": {"rev-vdW-DF2": [-3.3, -0.4, 1.7], "r²SCAN+rVV10": [-5.0, -1.8, 0.5], "optB88-vdW": [-3.7, -0.7, 1.4], "RPBE": [-3.1, -0.2, 1.9], "range": [1.9, 1.6, 1.4], "range_without_RPBE": [1.7, 1.4, 1.2]}}, "backward": {"rev-vdW-DF2_zero_point_change_to_the_top_eV": -0.14, "rev-vdW-DF2_prefactor_over_the_top_at_300_°C_per_s": "4.6e+12", "log10_rate_constant_per_s": {"rev-vdW-DF2": [-6.3, -2.9, -0.6], "r²SCAN+rVV10": [-7.6, -4.1, -1.6], "optB88-vdW": [-6.4, -3.0, -0.7], "RPBE": [-8.3, -4.7, -2.1], "range": [2.0, 1.8, 1.5], "range_without_RPBE": [1.3, 1.2, 1.0]}}}, "in_rev-vdW-DF2": {"apart": {"CHC(O)O*": "C to 3 Ru; C to 1 Ru; O to 2 Ru; O to 1 Ru", "O*": "O to 2 Ru", "CC(O)O*": "C to 3 Ru; C to 2 Ru; O to 1 Ru (×2)", "OH*": "O to 2 Ru"}, "along_the_path": {"before": {"eV_against_the_top_on_the_structures_mesh": -1.0, "parting_C1–H2_Å": 1.12, "forming_H2–O6_Å": 2.32, "bonded": "C to 3 Ru; O to 1 Ru (×2); O to 2 Ru"}, "top": {"eV_against_the_top_on_the_structures_mesh": 0.0, "parting_C1–H2_Å": 1.46, "forming_H2–O6_Å": 1.28, "bonded": "C to 3 Ru; H to 1 Ru; O to 1 Ru (×2); O to 2 Ru"}, "after": {"eV_against_the_top_on_the_structures_mesh": -0.89, "parting_C1–H2_Å": 2.9, "forming_H2–O6_Å": 0.98, "bonded": "C to 3 Ru; O to 1 Ru (×2); O to 2 Ru"}}, "at_the_top": {"bonds_to_the_slab_Å": {"C1–Ru(s)": [2.1, 2.14, 2.21], "H2–Ru(s)": [2.0], "O4–Ru(s)": [2.06], "O5–Ru(s)": [2.12], "O6–Ru(s)": [1.93, 2.07]}, "own_bonds_Å": {"C1–C3": 1.48, "C3–O4": 1.3, "C3–O5": 1.3}, "bader_charge_e": -1.81, "bader_charges_e": {"C1": -0.59, "H2": 0.42, "C3": 1.42, "O4": -1.07, "O5": -1.08, "O6": -0.91}, "work_function_eV": {"clean": 4.87, "with_it": 5.26}, "d_band_centre_of_the_bonded_atoms_when_clean_eV": -1.47, "largest_move_of_a_slab_atom_Å": 0.12, "wavenumbers_cm-1": "1656i 112 162 212 275 295 325 365 435 526 622 641 703 902 1016 1203 1287 1305", "structure_Å": "C1 0.00 0.00 0.36; H2 0.39 1.23 1.06; C3 -0.03 -1.28 1.11; O4 1.05 -1.76 1.64; O5 -1.13 -1.97 1.18; O6 1.23 2.15 1.33; Ru(s) 0.67 -0.70 -1.54; Ru(s) -1.67 0.46 -0.83; Ru(s) 2.05 0.75 0.05; Ru(s) 2.40 -1.91 0.08; Ru(s) -1.47 -2.32 -0.88; Ru(s) 1.66 3.54 0.06"}}, "run_times": ["a search for a fragment's poses with the learned potential PET-MAD (85 atoms): 463 s on 16 vCPUs (Intel Xeon).", "a search for a step's saddles with the learned potential PET-MAD (86 atoms): 3,270 s on 16 vCPUs (Intel Xeon).", "rev-vdW-DF2 search for a saddle and its ends in our DFT code, with the learned potential PET-MAD choosing the steps, 2 runs (86 atoms): 954 to 2,269 s each on 16 vCPUs (Intel Xeon).", "rev-vdW-DF2 relaxation of a slab in our DFT code (80 atoms): 45 s on 16 vCPUs (AMD EPYC).", "rev-vdW-DF2 single point on a slab in our DFT code, with a search for lower electronic states, 3 runs (80 to 86 atoms): 29 to 965 s each on 16 vCPUs (AMD EPYC, Intel Xeon).", "r²SCAN+rVV10 single point on a slab in our DFT code, with a search for lower electronic states, 2 runs (80 to 86 atoms): 156 to 845 s each on 16 vCPUs (AMD EPYC, Intel Xeon).", "optB88-vdW single point on a slab in our DFT code, with a search for lower electronic states, 2 runs (80 to 86 atoms): 54 to 89 s each on 16 vCPUs (AMD EPYC, Intel Xeon).", "RPBE single point on a slab in our DFT code, with a search for lower electronic states, 2 runs (80 to 86 atoms): 37 to 115 s each on 16 vCPUs (AMD EPYC, Intel Xeon).", "searches for saddles and their ends with a learned potential, and not DFT (86 atoms): 19 s on one shared H100.", "rev-vdW-DF2 force constants of an adsorbate by finite differences in our DFT code (86 atoms): 864 s on 16 vCPUs (AMD EPYC)."]}